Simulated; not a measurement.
{"subject": "Segregation of Al to the coincidence interface of Ir(111) with TiN(001)", "series": ["Guests at the coincidence interface of Ir(111) with TiN(001), in which the guest changes", "Al at the interfaces of Ir (fcc), in which the other material or the faces that meet changes"], "method": "Plane-wave PAW r²SCAN, at a cutoff of 570 eV, with no spin–orbit coupling, zero-point energy or entropy. The periodic cell has 184 sites and one guest for every 1.02 nm² of the interface, 9.8 Å from its images. Its size is fixed, and its second interface, whose atoms are held, is 13.5 Å away across the Ir. The learned potential PET-MAD proposed forms at the interface from 47 starts. r²SCAN relaxed 13 of those forms, mostly the likeliest to be lowest. The perfect crystal, in a cell of 108 sites, was searched likewise. The starts had the guest both on sites and in holes, and an atom that it replaces goes to the perfect crystal. A guest beside a vacancy wasn't tried, and a large one may lie lower there. Nor was it tried on the sites of the TiN or inside that, where it may lie lower. Relaxations ran to 0.015 eV/Å, looser than the program's default, on 4 k-points with a Gaussian smearing of 0.25 eV. Each energy is a single point on 25 k-points, at a smearing of 0.15 eV, with a search for lower electronic states, extrapolated to no smearing. In those the program solves a few k-points and interpolates to the rest, which isn't its default, and the search's trials take a coarser mesh. The other cells' meshes are about as dense. The other methods are such single points on r²SCAN's lowest structures, scaled to their own volume of Ir: PBEsol (480 eV, lengths × 0.9959) and RPBE (480 eV, lengths × 1.011). Neighbours are an element's atoms up to 1.25 times as far as its nearest. A segregation energy is a form's energy less that of the guest's lowest form in the perfect crystal, so a negative one means that the interface binds it. Whether the guest would dissolve or precipitate isn't tested.", "known_errors": "In our tests on 6 cases at interfaces, twice the area moved the lowest segregation energy by 0.04 eV on average (8% of the mean size, and at most 0.11 eV), and the change in the work of separation by 0.07 eV on average (8% of the mean size, and at most 0.18 eV). Harder searches on other potentials found a form over 0.05 eV lower, in the bulk or at the interface, in none of 20 random cases, and on the faces in 4 of 20. None of those tests had a compound wire or SiO2. ", "lab_check": "Too few measurements could be compared to pass or fail our segregation energies at interfaces. Against the only one, a loosely measured enthalpy at Al's interface with Al₂O₃, r²SCAN bound the guest too weakly, by 57% of the measured size.", "clean_interface": {"method": "r²SCAN", "surface_cells_of_wire_and_partner": [16, 11], "angle_between_their_shortest_lattice_vectors_deg": 4.3, "wire_strain_percent": 0, "partner_principal_strains_percent": [3.6, 0.3], "wire_thickness_A": 13.5, "partner_thickness_A": 8.8, "wire_atoms_in_a_full_layer": 16, "wire_atoms_added_at_the_interface": 0, "wires_outer_layers": [{"atoms": 16, "spacing_from_the_partners_first_layer_A": 2.41}], "pairs_across_the_interface": {"Ir-N": {"shortest_A": 2.13, "within_2.54_A": {"pairs_per_nm2": 3.9, "mean_A": 2.17}}, "Ir-Ti": {"shortest_A": 2.52, "within_3.61_A": {"pairs_per_nm2": 42.0, "mean_A": 2.97}}}, "work_of_separation_J_m2": 2.15, "work_of_parting_one_layer_within_the_wire_J_m2": 4.03, "found_by": "learned potentials' searches over translations and the number of the wire's atoms, with the lowest forms relaxed in r²SCAN. The orientation and termination were chosen, and the interface was kept sharp."}, "in_the_perfect_crystal": [{"form": "in place of Ir", "r²SCAN": {"site_without_the_guest": {"neighbours": "12 Ir at a mean 2.72 Å", "Voronoi_volume_A3": 14.2}, "guest_to_neighbours_A": {"Ir": [2.71, 2.71, 2.71, 2.71, 2.71, 2.71, 2.71, 2.71, 2.71, 2.71, 2.71, 2.71]}, "guest_Voronoi_volume_A3": 14.1, "largest_move_of_the_host_A": 0.01, "guest_Bader_charge_e": 2.32}}], "at_the_interface": [{"form": "in place of Ir, 3.5 Å from the plane", "such_places_per_nm2": 0.98, "r²SCAN": {"site_without_the_guest": {"neighbours": "12 Ir at a mean 2.71 Å", "Voronoi_volume_A3": 14.1}, "guest_to_neighbours_A": {"Ir": [2.63, 2.64, 2.65, 2.69, 2.69, 2.7, 2.71, 2.71, 2.73, 2.75, 2.75, 2.76]}, "guest_Voronoi_volume_A3": 13.9, "largest_move_of_the_host_A": 0.06, "guest_Bader_charge_e": 2.31, "segregation_energy_eV": -0.17}}, {"form": "in place of Ir, 0.9 Å from the plane", "such_places_per_nm2": 0.98, "r²SCAN": {"site_without_the_guest": {"neighbours": "1 N at a mean 2.13 Å, 9 Ir at a mean 2.82 Å and 4 Ti at a mean 3.00 Å", "Voronoi_volume_A3": 14.7}, "guest_to_neighbours_A": {"N": [2.21], "Ir": [2.69, 2.73, 2.74, 2.76, 2.76, 2.8, 2.82, 2.84, 2.9], "Ti": [3.01, 3.06, 3.11, 3.17]}, "guest_Voronoi_volume_A3": 14.6, "largest_move_of_the_host_A": 0.08, "guest_Bader_charge_e": 2.23, "segregation_energy_eV": -0.17}}, {"form": "in place of Ir, 3.4 Å from the plane", "such_places_per_nm2": 0.98, "r²SCAN": {"site_without_the_guest": {"neighbours": "12 Ir at a mean 2.75 Å", "Voronoi_volume_A3": 14.7}, "guest_to_neighbours_A": {"Ir": [2.57, 2.67, 2.67, 2.7, 2.73, 2.73, 2.75, 2.8, 2.81, 2.84, 2.87, 2.88]}, "guest_Voronoi_volume_A3": 14.6, "largest_move_of_the_host_A": 0.05, "guest_Bader_charge_e": 2.28, "segregation_energy_eV": -0.15}}, {"form": "in place of Ir, 3.5 Å from the plane", "such_places_per_nm2": 0.98, "r²SCAN": {"site_without_the_guest": {"neighbours": "12 Ir at a mean 2.73 Å", "Voronoi_volume_A3": 14.3}, "guest_to_neighbours_A": {"Ir": [2.64, 2.65, 2.65, 2.68, 2.7, 2.7, 2.71, 2.72, 2.74, 2.77, 2.77, 2.89]}, "guest_Voronoi_volume_A3": 14.2, "largest_move_of_the_host_A": 0.07, "guest_Bader_charge_e": 2.3, "segregation_energy_eV": -0.14}}, {"form": "in place of Ir, 3.5 Å from the plane (the tightest site)", "such_places_per_nm2": 0.98, "r²SCAN": {"site_without_the_guest": {"neighbours": "12 Ir at a mean 2.71 Å", "Voronoi_volume_A3": 14.1}, "guest_to_neighbours_A": {"Ir": [2.63, 2.64, 2.67, 2.69, 2.7, 2.7, 2.71, 2.71, 2.74, 2.74, 2.76, 2.77]}, "guest_Voronoi_volume_A3": 14.0, "largest_move_of_the_host_A": 0.06, "guest_Bader_charge_e": 2.32, "segregation_energy_eV": -0.14}}, {"form": "in place of Ir, 3.4 Å from the plane", "such_places_per_nm2": 0.98, "r²SCAN": {"site_without_the_guest": {"neighbours": "12 Ir at a mean 2.73 Å", "Voronoi_volume_A3": 14.3}, "guest_to_neighbours_A": {"Ir": [2.62, 2.65, 2.68, 2.69, 2.71, 2.73, 2.74, 2.74, 2.75, 2.76, 2.78, 2.84]}, "guest_Voronoi_volume_A3": 14.2, "largest_move_of_the_host_A": 0.05, "guest_Bader_charge_e": 2.3, "segregation_energy_eV": -0.13}}, {"form": "in place of Ir, 3.3 Å from the plane (the roomiest site)", "such_places_per_nm2": 0.98, "r²SCAN": {"site_without_the_guest": {"neighbours": "12 Ir at a mean 2.76 Å", "Voronoi_volume_A3": 14.8}, "guest_to_neighbours_A": {"Ir": [2.6, 2.65, 2.68, 2.71, 2.72, 2.75, 2.78, 2.82, 2.84, 2.84, 2.85, 2.86]}, "guest_Voronoi_volume_A3": 14.8, "largest_move_of_the_host_A": 0.07, "guest_Bader_charge_e": 2.27, "segregation_energy_eV": -0.11}}], "lowest_form": {"segregation_energy_eV": {"r²SCAN": -0.17, "PBEsol": -0.22, "RPBE": -0.19}, "agreement": "The methods agree on the sign. In r²SCAN, PBEsol and RPBE the interface binds the guest. They span 0.05 eV, or 23% of the largest."}, "cohesion": {"method": "The cell is parted between its two materials by 13 Å of vacuum, with a dipole correction, and relaxed. The change in the work of separation is the guest's energy on the faces less that in its lowest form at the interface (Rice and Wang's measure), so a positive one strengthens it and a negative one embrittles it. This is ideal brittle parting, with no plasticity, and it matters only as far as the guest gathers there. r²SCAN relaxed 4 of the potential's forms on the faces. The two materials stay joined at the cell's second interface.", "lab_check": "This sort missed its lab check, of the sign of a guest's effect on adhesion. With the guest in the lowest form that counted on either face, r²SCAN (in some cases r²SCAN+rVV10) had the right sign in 12 of 13 cases where it lowers a measured adhesion, and in 6 of 11 where it raises one (3 of 11 before we found values on oxides' faces unsound, and stopped counting them). With the guest kept on the wire's face those were 9 of 13 and 9 of 11. Most of the measurements are loose, and a bare face can be far more reactive than a real one.", "with_the_guest_on_the_face_of_the_wire": {"form": "in place of Ir, in the outermost plane of the face of Ir", "r²SCAN": {"site_without_the_guest": {"neighbours": "9 Ir at a mean 2.70 Å"}, "guest_to_neighbours_A": {"Ir": [2.73, 2.73, 2.74, 2.74, 2.75, 2.75, 2.75, 2.75, 2.76]}, "largest_move_of_the_host_A": 0.04, "guest_Bader_charge_e": 1.98, "change_in_work_function_eV": -0.07, "segregation_energy_eV": -0.46}, "change_in_work_of_separation_eV_per_guest": {"r²SCAN": -0.29, "PBEsol": -0.33, "RPBE": -0.19}, "at_this_coverage": {"r²SCAN": {"J_m2": -0.05, "percent_of_the_clean_work": -2.1}}, "agreement": "The methods agree on the sign. In r²SCAN, PBEsol and RPBE it lowers the work of separation of the interface. They span 0.14 eV, or 42% of the largest."}, "with_the_guest_on_the_face_of_the_other_material": {"form": "added, 1.9 Å beyond the outermost plane of the face of TiN", "r²SCAN": {"guest_to_neighbours_A": {"N": [1.87]}, "largest_move_of_the_host_A": 0.11, "guest_Bader_charge_e": 0.49, "change_in_work_function_eV": 0.73, "segregation_energy_eV": 2.6}, "change_in_work_of_separation_eV_per_guest": {"r²SCAN": 2.77, "PBEsol": 2.68, "RPBE": 2.65}, "at_this_coverage": {"r²SCAN": {"J_m2": 0.43, "percent_of_the_clean_work": 20.2}}, "agreement": "The methods agree on the sign. In r²SCAN, PBEsol and RPBE it raises the work of this parting, which isn't the easiest. They span 0.12 eV, or 4% of the largest."}}, "structure": {"about": "The lowest form at the interface, relaxed in r²SCAN, in Å, from the guest outwards. The interface is normal to z.", "cell": [[-2.719, 9.418, 0.0], [-10.875, 0.0, 0.0], [0.257, 1.397, 22.301]], "atoms": "Al 0.00 0.00 0.00; Ir 0.04 1.49 2.17; Ir -1.35 0.76 -2.13; Ir 1.32 -0.80 2.15; Ir 0.00 -1.59 -2.17; Ir 1.38 0.76 -2.19; Ir -2.70 -0.04 0.16; Ir -1.35 2.35 0.05; Ir 1.38 2.33 -0.01; Ir 1.37 -2.36 -0.02; Ir -1.34 -2.40 0.09; Ir -1.30 -0.82 2.28; Ir 2.76 -0.04 -0.02; Ir -2.68 -1.59 -2.11; Ir 0.01 3.10 -2.18; Ir 2.73 1.53 2.20; Ir 2.74 -1.60 -2.19; Ir 0.05 -3.16 2.24; Ir -2.63 1.49 2.54; Ir -4.03 0.76 -2.10; Ir -2.71 3.11 -2.15; Ir -4.02 2.33 0.19; Ir 0.00 1.54 -4.39; Ir 1.36 -0.81 -4.37; Ir 4.02 -0.82 2.23; Ir 0.03 4.68 -0.01; Ir -1.30 3.91 2.22; Ir -1.34 -0.80 -4.42; Ir -4.04 -2.37 0.18; Ir 1.39 3.89 2.21; Ir -1.34 -3.95 -2.13; Ir 2.75 3.12 -2.17; Ir 4.12 0.77 -2.15; Ir 1.36 -3.96 -2.18; Ti 0.11 0.66 4.67; Ir 2.72 -3.18 2.19; Ir 4.10 2.34 0.03; Ir 4.10 -2.38 0.01; Ir -4.15 -0.82 2.56; Ir -2.75 -3.19 2.61; N -0.32 -1.38 4.87; Ti 1.79 -1.88 4.44; N -2.14 1.26 4.69; Ti -2.46 -0.89 4.64; N 2.11 0.36 4.90; Ir 2.75 1.55 -4.37; Ir -5.40 -0.02 0.08; Ir -2.71 4.69 0.06; Ir -2.70 1.55 -4.44; Ir 0.02 -3.17 -4.42; Ir 2.75 4.70 0.03; N 0.38 2.96 4.92; Ti 2.46 2.64 4.51; Ti -0.71 -3.46 4.66; Ti -1.66 3.30 4.65; Ir -4.03 -0.80 -4.35; Ir 1.37 3.89 -4.37; Ir -4.03 -3.94 -2.10; Ir -2.68 -3.16 -4.36; Ir 4.03 3.85 2.25; Ir -1.35 3.89 -4.41; Ir 4.12 -0.81 -4.35; Ir 2.72 -3.17 -4.37; Ir 5.49 -1.58 -2.12; Ir 4.11 -3.95 -2.18; Ir -5.47 1.50 2.28; Ir -4.07 3.85 2.61; Ti 4.12 0.09 4.65; N -2.83 -3.05 4.74; N 1.40 -3.90 4.93; Ti -4.28 1.70 4.64; Ir -5.39 3.11 -2.10; N -4.56 -0.49 4.71; Ir 0.04 0.01 -6.61; Ir 5.37 -3.19 2.24; N 3.83 -2.23 4.94; N 0.01 0.80 6.80; Ti -0.35 -1.35 6.84; N 4.51 2.17 4.93; Ir -5.38 1.55 -4.33; Ir 2.75 -0.03 -6.54; Ir 1.38 2.32 -6.59; Ti 3.48 -4.32 4.49; Ir 1.39 -2.36 -6.59; Ir -4.04 3.90 -4.41; Ir -5.39 4.68 0.18; Ir 4.14 3.91 -4.32; Ir -1.34 -2.38 -6.62; Ir -1.32 2.35 -6.65; Ti 2.11 0.38 6.87; N -3.85 3.82 4.73; Ir -2.71 -0.04 -6.70; Ti -2.12 1.23 6.81; N -2.47 -0.90 6.80; N 1.74 -1.77 6.92; N 2.82 4.68 4.97; Ti 0.43 2.92 6.84; Ir 5.49 -3.16 -4.33; N -0.74 -3.48 6.81; N -1.73 3.37 6.80; N 2.46 2.52 6.95; Ti 5.87 -2.58 4.67; Ti -2.85 -3.03 6.83; Ti 1.39 -3.94 6.84; N 4.20 -0.04 6.84; Ir 4.12 2.34 -6.49; Ir -4.05 -2.36 -6.54; Ir 4.12 -2.39 -6.49; Ir 0.04 -4.72 -6.63; Ti 3.82 -2.14 6.86; Ir -4.07 2.32 -6.67; N -4.22 1.67 6.82; Ti -4.58 -0.48 6.85; Ir -5.40 -0.01 -6.52; Ti 4.54 2.09 6.91; Ir -2.71 -4.75 -6.60; Ir 2.73 -4.72 -6.62; N 0.75 5.08 6.96; Ti -6.00 4.22 4.65; Ti -3.87 3.83 6.82; Ti 2.84 4.71 6.91; Ir 0.09 -1.57 -8.79; Ir -1.26 0.79 -8.81; Ti 0.00 0.75 8.94; N -0.37 -1.34 9.00; Ir 1.47 0.78 -9.04; N -2.12 1.24 8.94; N 2.09 0.36 9.04; Ti -2.46 -0.86 8.93; Ir 2.80 -1.58 -8.74; Ti 1.73 -1.78 9.03; N 5.93 -2.61 6.84; N 0.37 2.95 9.00; Ir -2.65 -1.60 -9.02; Ti -0.75 -3.42 8.94; Ir 2.78 3.13 -8.65; Ir 0.05 3.16 -9.09; Ir 4.13 0.77 -8.66; Ti -1.73 3.34 8.91; Ir -1.32 -3.92 -8.80; Ir 5.48 -4.74 -6.49; Ir -2.67 3.16 -8.81; Ti 2.47 2.53 9.11; N -2.83 -3.02 8.98; N 1.37 -3.90 9.00; Ti 4.18 -0.04 8.99; Ir 1.41 -3.88 -9.04; Ir -4.02 0.76 -9.06; Ti -4.20 1.66 8.95; N -5.94 4.26 6.89; N 3.82 -2.19 9.05; N -4.56 -0.46 8.98; N 4.56 2.11 9.07; Ir 5.48 -1.59 -8.69; Ir 4.15 -3.93 -8.69; Ir -4.06 -3.93 -8.75; Ti 0.75 5.10 9.06; N -3.84 3.80 8.95; N 2.85 4.65 9.09; N -0.05 0.81 10.88; Ir -5.44 3.13 -9.03; Ti 5.96 -2.57 8.98; Ti 1.72 -1.02 -11.08; N 2.12 1.03 -11.12; N -2.45 -0.85 11.07; N 1.71 -1.84 11.12; Ti -2.09 1.31 11.14; Ti -0.66 -2.71 -11.09; N -0.72 -3.48 10.89; N -1.75 3.37 10.84; Ti 0.27 2.86 11.14; Ti -5.94 4.22 9.05; N 4.22 -0.05 10.98; Ti 2.55 3.48 -11.09; Ti 1.32 -3.99 11.14; Ti 4.40 0.53 -11.12; N -4.18 1.70 11.09; Ti 3.52 -3.43 -11.09; N 0.71 5.02 11.14; Ti -4.74 -1.96 -11.12; Ti -2.99 -4.44 -11.09; Ti -3.75 3.86 11.14; N 5.95 -2.59 10.98; N -6.12 2.93 -11.14"}, "run_times": ["relaxations with the learned potential PET-MAD, which propose the guest's sites, 3 runs (108 to 184 atoms): 101 to 260 s each on 16 vCPUs (AMD EPYC, Intel Xeon).", "r²SCAN relaxation, 3 runs (108 to 109 atoms): 135 to 451 s each on 8 vCPUs (AMD EPYC).", "r²SCAN single point, with a search for lower electronic states, in the DFT code, 9 runs (108 to 184 atoms): 302 to 5,226 s each on 16 vCPUs (AMD EPYC, Intel Xeon).", "PBEsol stresses of the perfect crystal, for its lattice, in the DFT code (1 atoms): 5 s on 16 vCPUs (AMD EPYC).", "PBEsol single point, with a search for lower electronic states, in the DFT code (108 atoms): 104 s on 16 vCPUs (AMD EPYC).", "PBEsol single point, with a search for lower electronic states, in the DFT code, 3 runs (108 to 184 atoms): 21 to 39 s each on one H200.", "RPBE stresses of the perfect crystal, for its lattice, in the DFT code (1 atoms): 5 s on 16 vCPUs (AMD EPYC).", "RPBE single point, with a search for lower electronic states, in the DFT code (108 atoms): 145 s on 16 vCPUs (Intel Xeon).", "RPBE single point, with a search for lower electronic states, in the DFT code, 3 runs (108 to 184 atoms): 22 to 41 s each on one H200.", "r²SCAN relaxation, 2 runs (184 atoms): 15 to 22 s each on one H200.", "r²SCAN relaxation, 17 runs (184 to 185 atoms): 308 to 829 s each on 16 vCPUs (AMD EPYC, Intel Xeon, Intel Xeon 6975P-C).", "r²SCAN single point, with a search for lower electronic states, in the DFT code, 2 runs (184 atoms): 60 to 91 s each on one H200.", "PBEsol single point, with a search for lower electronic states, in the DFT code, 4 runs (184 to 185 atoms): 43 to 48 s each on one H100.", "RPBE single point, with a search for lower electronic states, in the DFT code, 4 runs (184 to 185 atoms): 42 to 53 s each on one H100.", "r²SCAN relaxation, 2 runs (184 to 185 atoms): 25 to 28 s each on one H100.", "r²SCAN single point, with a search for lower electronic states, in the DFT code, 3 runs (184 to 185 atoms): 98 to 116 s each on one H100."]}